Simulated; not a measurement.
{"material": "amorphous Ni₇₀Ca₁₅Si₁₅", "family": "amorphous metals", "design": {"base": "Ni", "second": "Si", "second_percent": 15, "third": "Ca", "third_percent": 15, "fourth": null, "fourth_percent": 0}, "nominal_atomic_percent": {"Ca": 15.0, "Ni": 70.0, "Si": 15.0}, "method": "The learned potential PET-MAD-S 1.6 cooled 6 melts of about 100 atoms (starting temperature 1700 to 2000 K) at 18 to 22 K/ps, with its pressure corrected to DFT's, to 45% of their starting temperature, and then to 300 K in a few ps. r²SCAN then relaxed each glass's atoms and volume at 0 K. So fast a quench leaves more disorder than a real glass has, and the composition may really crystallise or unmix. VASP then calculated the cells in r²SCAN at one k-point, without spin. A cell counts as relaxed if no force is over 0.15 eV/Å. For the moduli, our DFT code relaxed the atoms of each cell further, to a tolerance of 0.01 eV/Å, in r²SCAN at one k-point, at VASP's volume and with spin treated as in VASP. In the cells that gave moduli, atoms moved by up to 0.29 Å, so some of the moduli are of a slightly different structure from the other values'. Our DFT code then relaxed the atoms again under each of six strains, at ±1%. A cell gives no moduli if an atom then moves by over 0.15 Å. The cells that stay elastic may be stiffer than the others. One k-point is coarse for a metal, so a finer mesh could move the moduli either way. The moduli are Voigt's averages, an upper bound. Neighbours are counted within the mean of their solid-angle shells, and their means are over the atoms. The mean bond length averages each kind of bond's median. In the list of neighbours alone, the pairs of Ca with any metal are instead counted up to the first minimum in each pair's radial distribution function, pooled over our metallic glasses: 5.02 Å for Ca–Ca and 4.02 Å for Ca–Ni. Those minima are broad, and cutoffs that were 0.1 Å shorter would lower the count around Ca by 3%. The longest of those pairs needn't touch. The solid-angle shells leave out a large atom's furthest neighbours, so the mean coordination number is under this list's average of 12.8, and the mean bond length is shorter than it would be over this list's pairs. Counts up to those minima weren't in the check against measurements. The formation energy is from the elements' crystals and molecules, whose runs had their own cutoff and k-meshes, with no correction.", "check_against_measurements": {"summary": "Against measurements on amorphous metals, this method's mean error, and its root-mean-square error in a change, were: density 3% high and 9% (31 cases); Young's modulus 9% low and 17% (58 cases, and 2 with no value). Over amorphous materials of all sorts, they were 1% high and 2% for 50 bond lengths, and 1% high and 13% for 53 coordination numbers. No formation energy or thermal conductivity was compared. Magnetisations were compared almost only for alloys rich in Fe, Co and Ni. The spins start parallel, so a dilute alloy can keep a moment here and really be no ferromagnet, as Co₄₅Y₅₅ did, with 0.12 T. Moduli for which DFT relaxed the atoms under strain, as here, weren't compared with measurements. In those that were, a learned potential proposed how the atoms shift, which relaxes them less fully, and so gives stiffer values. So this record's method is probably further below measured moduli, on average, than that comparison shows.", "properties": {"density": {"bar": "missed, with an error in a change of 9%, against a bar of 5.5% and 80% for predicting no change", "least_change_taken_as_resolved": "10%"}, "Young's modulus": {"bar": "unchecked", "least_change_taken_as_resolved": "22%"}}}, "density_g_per_cm3": {"mean": 6.272, "standard_error": 0.016, "cells": 6}, "youngs_modulus_gpa": {"mean": 91.805, "standard_error": 2.862, "cells": 4}, "mean_coordination": {"mean": 11.617, "standard_error": 0.038, "cells": 6}, "mean_bond_length_angstrom": {"mean": 2.638, "standard_error": 0.003, "cells": 6}, "formation_energy_ev_per_atom": {"mean": -0.209, "standard_error": 0.005, "cells": 6}, "reuss_lower_bound_on_youngs_modulus_gpa": 84.565, "neighbours": {"Ca": {"Ca": {"number": 3.844, "median_distance_angstrom": 3.692}, "Ni": {"number": 13.711, "median_distance_angstrom": 3.047}, "Si": {"number": 1.733, "median_distance_angstrom": 3.117}}, "Ni": {"Ca": {"number": 2.938, "median_distance_angstrom": 3.047}, "Ni": {"number": 7.195, "median_distance_angstrom": 2.488}, "Si": {"number": 1.829, "median_distance_angstrom": 2.344}}, "Si": {"Ca": {"number": 1.733, "median_distance_angstrom": 3.117}, "Ni": {"number": 8.533, "median_distance_angstrom": 2.344}, "Si": {"number": 0.044, "median_distance_angstrom": 2.701}}}, "notes_on_the_results": {"remarks": ["Cell 1 gave no elastic constants. An atom moved by over 0.15 Å under a strain of 1%, which doesn't count as elastic.", "Cell 5 gave no elastic constants. An atom moved by over 0.15 Å under a strain of 1%, which doesn't count as elastic."]}, "run_times": ["tight r²SCAN relaxation in our DFT code, 6 runs (100 atoms): 22 to 45 s each on 16 vCPUs (AMD EPYC).", "r²SCAN relaxations in our DFT code at a strain of each sign, 29 runs (100 atoms): 46 to 110 s each on 16 vCPUs (AMD EPYC, Intel Xeon)."]}